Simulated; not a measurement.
{"series": "Core levels after adsorption of GaMe3 on AlN(0001)", "what_changes": "how the surface is ended", "about": "These values are gathered from the members' own records, and the series may have further members that aren't given here. A pair of members is compared in the methods that have both. The methods disagree on it if two put it in opposite orders, each by more than any stated margin, and it's otherwise too close to tell if one is within that margin. Signs are counted likewise. A percentage is null where the mean size is within the margin. Agreement between methods doesn't show that they're right.", "quantities": [{"quantity": "Ga 2p3/2 binding energy from the clean face's vacuum level, in eV", "methods_and_checks": ["Plane-wave PAW DFT in VASP 6.6.1, as the difference of total energies with and without a core hole, corrected on a surface for the hole's periodic images. Each functional takes the same structure, which r²SCAN+rVV10 in our DFT code relaxed, mostly from a learned potential's proposal. Each element's binding energies are tied to one measured line, so the functionals' agreement on their size shows little, and it's their changes between members that test them. The runs have a frozen core, and on our test molecules r²SCAN's 2p shifts of Al, Si, P and S were on average 6 to 7% larger than all-electron PySCF's, by up to 0.6 eV, and some metals' were off by as large a share or more. A small shift whose initial- and final-state parts nearly cancel can be off by a larger one. A member with unlike atoms of an element gives the sort that its note names. Unless the quantity names an element, that atom can be of another element from one member to the next, as the one that binds comes first. Outside metals each face has its own zero, its vacuum level, so a change of binding energy between faces includes that of their potentials, and spectra wouldn't show it as it stands. Members can differ in their site and coverage, and their own records have the known errors."], "members": [{"member": "AlN(0001), with three F for every four top Al atoms", "note": "2p3/2 of Ga in GaMe3, bonded to 3 C, and to F of the surface; its own record has a doubt; its sort is unchecked against measurements", "r²SCAN": 1123.75, "HSE06": 1123.82, "PBEsol": 1123.6}, {"member": "AlN(0001), with NH₂ on three in four of the top Al atoms and NH₃ on the rest", "note": "2p3/2 of Ga in GaMe3, bonded to 3 C, and to N of the surface; its own record has a doubt; its sort is unchecked against measurements", "r²SCAN": 1120.43, "HSE06": 1120.44, "PBEsol": 1120.32}], "agreement": {"margin": 0.1, "all methods": {"on_each_member's_sign": {"agree": 2, "disagree": 0}, "on_each_pair's_order": {"agree": 1, "disagree": 0}}, "HSE06 against r²SCAN": {"on_each_member's_sign": {"agree": 2, "disagree": 0}, "on_each_pair's_order": {"agree": 1, "disagree": 0}, "mean_difference": 0.04, "mean_absolute_difference_as_percent_of_the_mean_size": 0.0, "mean_absolute_difference_in_changes_between_members_as_percent_of_their_mean_size": 1.8}, "PBEsol against r²SCAN": {"on_each_member's_sign": {"agree": 2, "disagree": 0}, "on_each_pair's_order": {"agree": 1, "disagree": 0}, "mean_difference": -0.13, "mean_absolute_difference_as_percent_of_the_mean_size": 0.0, "mean_absolute_difference_in_changes_between_members_as_percent_of_their_mean_size": 1.2}}}, {"quantity": "shift from free GaMe3's Ga bonded to 3 C, in eV", "methods_and_checks": ["Plane-wave PAW DFT in VASP 6.6.1, as the difference of total energies with and without a core hole, corrected on a surface for the hole's periodic images. Each functional takes the same structure, which r²SCAN+rVV10 in our DFT code relaxed, mostly from a learned potential's proposal. Each element's binding energies are tied to one measured line, so the functionals' agreement on their size shows little, and it's their changes between members that test them. The runs have a frozen core, and on our test molecules r²SCAN's 2p shifts of Al, Si, P and S were on average 6 to 7% larger than all-electron PySCF's, by up to 0.6 eV, and some metals' were off by as large a share or more. A small shift whose initial- and final-state parts nearly cancel can be off by a larger one. A member with unlike atoms of an element gives the sort that its note names. Unless the quantity names an element, that atom can be of another element from one member to the next, as the one that binds comes first. Outside metals each face has its own zero, its vacuum level, so a change of binding energy between faces includes that of their potentials, and spectra wouldn't show it as it stands. Members can differ in their site and coverage, and their own records have the known errors."], "members": [{"member": "AlN(0001), with three F for every four top Al atoms", "note": "2p3/2 of Ga in GaMe3, bonded to 3 C, and to F of the surface; counted from free GaMe3's Ga bonded to 3 C; its own record has a doubt; its sort is unchecked against measurements", "r²SCAN": 0.59, "HSE06": 0.66, "PBEsol": 0.53}, {"member": "AlN(0001), with NH₂ on three in four of the top Al atoms and NH₃ on the rest", "note": "2p3/2 of Ga in GaMe3, bonded to 3 C, and to N of the surface; counted from free GaMe3's Ga bonded to 3 C; its own record has a doubt; its sort is unchecked against measurements", "r²SCAN": -2.72, "HSE06": -2.72, "PBEsol": -2.75}], "agreement": {"margin": 0.1, "all methods": {"on_each_member's_sign": {"agree": 2, "disagree": 0}, "on_each_pair's_order": {"agree": 1, "disagree": 0}}, "HSE06 against r²SCAN": {"on_each_member's_sign": {"agree": 2, "disagree": 0}, "on_each_pair's_order": {"agree": 1, "disagree": 0}, "mean_difference": 0.035, "mean_absolute_difference_as_percent_of_the_mean_size": 2.1, "mean_absolute_difference_in_changes_between_members_as_percent_of_their_mean_size": 2.1}, "PBEsol against r²SCAN": {"on_each_member's_sign": {"agree": 2, "disagree": 0}, "on_each_pair's_order": {"agree": 1, "disagree": 0}, "mean_difference": -0.045, "mean_absolute_difference_as_percent_of_the_mean_size": 2.7, "mean_absolute_difference_in_changes_between_members_as_percent_of_their_mean_size": 0.9}}}, {"quantity": "C 1s binding energy from the clean face's vacuum level, in eV", "methods_and_checks": ["Plane-wave PAW DFT in VASP 6.6.1, as the difference of total energies with and without a core hole, corrected on a surface for the hole's periodic images. Each functional takes the same structure, which r²SCAN+rVV10 in our DFT code relaxed, mostly from a learned potential's proposal. Each element's binding energies are tied to one measured line, so the functionals' agreement on their size shows little, and it's their changes between members that test them. The runs have a frozen core, and on our test molecules r²SCAN's 2p shifts of Al, Si, P and S were on average 6 to 7% larger than all-electron PySCF's, by up to 0.6 eV, and some metals' were off by as large a share or more. A small shift whose initial- and final-state parts nearly cancel can be off by a larger one. A member with unlike atoms of an element gives the sort that its note names. Unless the quantity names an element, that atom can be of another element from one member to the next, as the one that binds comes first. Outside metals each face has its own zero, its vacuum level, so a change of binding energy between faces includes that of their potentials, and spectra wouldn't show it as it stands. Members can differ in their site and coverage, and their own records have the known errors."], "members": [{"member": "AlN(0001), with three F for every four top Al atoms", "note": "1s of C in GaMe3, bonded to 3 H and Ga, and to Al of the surface; the mean of 1 at 289.78 and 1 at 290.24 in r²SCAN; its own record has a doubt; its sort is unchecked against measurements", "r²SCAN": 290.01, "HSE06": 290.08, "PBEsol": 290.09}, {"member": "AlN(0001), with NH₂ on three in four of the top Al atoms and NH₃ on the rest", "note": "1s of C in GaMe3, bonded to 3 H and Ga; its own record has a doubt; its sort is unchecked against measurements", "r²SCAN": 287.46, "HSE06": 287.47, "PBEsol": 287.53}], "agreement": {"margin": 0.1, "all methods": {"on_each_member's_sign": {"agree": 2, "disagree": 0}, "on_each_pair's_order": {"agree": 1, "disagree": 0}}, "HSE06 against r²SCAN": {"on_each_member's_sign": {"agree": 2, "disagree": 0}, "on_each_pair's_order": {"agree": 1, "disagree": 0}, "mean_difference": 0.04, "mean_absolute_difference_as_percent_of_the_mean_size": 0.0, "mean_absolute_difference_in_changes_between_members_as_percent_of_their_mean_size": 2.4}, "PBEsol against r²SCAN": {"on_each_member's_sign": {"agree": 2, "disagree": 0}, "on_each_pair's_order": {"agree": 1, "disagree": 0}, "mean_difference": 0.075, "mean_absolute_difference_as_percent_of_the_mean_size": 0.0, "mean_absolute_difference_in_changes_between_members_as_percent_of_their_mean_size": 0.4}}}, {"quantity": "shift from free GaMe3's C bonded to 3 H and Ga, in eV", "methods_and_checks": ["Plane-wave PAW DFT in VASP 6.6.1, as the difference of total energies with and without a core hole, corrected on a surface for the hole's periodic images. Each functional takes the same structure, which r²SCAN+rVV10 in our DFT code relaxed, mostly from a learned potential's proposal. Each element's binding energies are tied to one measured line, so the functionals' agreement on their size shows little, and it's their changes between members that test them. The runs have a frozen core, and on our test molecules r²SCAN's 2p shifts of Al, Si, P and S were on average 6 to 7% larger than all-electron PySCF's, by up to 0.6 eV, and some metals' were off by as large a share or more. A small shift whose initial- and final-state parts nearly cancel can be off by a larger one. A member with unlike atoms of an element gives the sort that its note names. Unless the quantity names an element, that atom can be of another element from one member to the next, as the one that binds comes first. Outside metals each face has its own zero, its vacuum level, so a change of binding energy between faces includes that of their potentials, and spectra wouldn't show it as it stands. Members can differ in their site and coverage, and their own records have the known errors."], "members": [{"member": "AlN(0001), with three F for every four top Al atoms", "note": "1s of C in GaMe3, bonded to 3 H and Ga, and to Al of the surface; the mean of 1 at 0.20 and 1 at 0.66 in r²SCAN; counted from free GaMe3's C bonded to 3 H and Ga; its own record has a doubt; its sort is unchecked against measurements", "r²SCAN": 0.43, "HSE06": 0.48, "PBEsol": 0.41}, {"member": "AlN(0001), with NH₂ on three in four of the top Al atoms and NH₃ on the rest", "note": "1s of C in GaMe3, bonded to 3 H and Ga; counted from free GaMe3's C bonded to 3 H and Ga; its own record has a doubt; its sort is unchecked against measurements", "r²SCAN": -2.12, "HSE06": -2.13, "PBEsol": -2.14}], "agreement": {"margin": 0.1, "all methods": {"on_each_member's_sign": {"agree": 2, "disagree": 0}, "on_each_pair's_order": {"agree": 1, "disagree": 0}}, "HSE06 against r²SCAN": {"on_each_member's_sign": {"agree": 2, "disagree": 0}, "on_each_pair's_order": {"agree": 1, "disagree": 0}, "mean_difference": 0.02, "mean_absolute_difference_as_percent_of_the_mean_size": 2.4, "mean_absolute_difference_in_changes_between_members_as_percent_of_their_mean_size": 2.4}, "PBEsol against r²SCAN": {"on_each_member's_sign": {"agree": 2, "disagree": 0}, "on_each_pair's_order": {"agree": 1, "disagree": 0}, "mean_difference": -0.02, "mean_absolute_difference_as_percent_of_the_mean_size": 1.6, "mean_absolute_difference_in_changes_between_members_as_percent_of_their_mean_size": 0.0}}}, {"quantity": "shift from the substrate's own line, of a surface atom that the species has changed, in eV", "methods_and_checks": ["Plane-wave PAW DFT in VASP 6.6.1, as the difference of total energies with and without a core hole, corrected on a surface for the hole's periodic images. Each functional takes the same structure, which r²SCAN+rVV10 in our DFT code relaxed, mostly from a learned potential's proposal. Each element's binding energies are tied to one measured line, so the functionals' agreement on their size shows little, and it's their changes between members that test them. The runs have a frozen core, and on our test molecules r²SCAN's 2p shifts of Al, Si, P and S were on average 6 to 7% larger than all-electron PySCF's, by up to 0.6 eV, and some metals' were off by as large a share or more. A small shift whose initial- and final-state parts nearly cancel can be off by a larger one. A member with unlike atoms of an element gives the sort that its note names. Unless the quantity names an element, that atom can be of another element from one member to the next, as the one that binds comes first. Outside metals each face has its own zero, its vacuum level, so a change of binding energy between faces includes that of their potentials, and spectra wouldn't show it as it stands. Members can differ in their site and coverage, and their own records have the known errors."], "members": [{"member": "AlN(0001), with three F for every four top Al atoms", "note": "2p3/2 of surface Al bonded to 3 N, and to C of the species; the mean of 1 at -0.14 and 1 at 0.36 in r²SCAN; its own record has a doubt; its sort is unchecked against measurements. Its polar slab has a field that, by a PBEsol test of one ending, lowers the top's lines against the substrate's own by roughly 0.55 eV, which can be most of a shift.", "r²SCAN": 0.11, "HSE06": 0.11, "PBEsol": 0.09}, {"member": "AlN(0001), with NH₂ on three in four of the top Al atoms and NH₃ on the rest", "note": "1s of surface N bonded to 2 H and Al, and to Ga of the species; its own record has a doubt; its sort is unchecked against measurements. Its polar slab has a field that, by a PBEsol test of one ending, lowers the top's lines against the substrate's own by roughly 0.55 eV, which can be most of a shift.", "r²SCAN": 1.0, "HSE06": 0.97, "PBEsol": 0.89}], "agreement": {"margin": 0.1, "all methods": {"on_each_member's_sign": {"agree": 1, "disagree": 0, "too_close_to_tell": 1}, "on_each_pair's_order": {"agree": 1, "disagree": 0}}, "HSE06 against r²SCAN": {"on_each_member's_sign": {"agree": 2, "disagree": 0}, "on_each_pair's_order": {"agree": 1, "disagree": 0}, "mean_difference": -0.015, "mean_absolute_difference_as_percent_of_the_mean_size": 2.7, "mean_absolute_difference_in_changes_between_members_as_percent_of_their_mean_size": 3.4}, "PBEsol against r²SCAN": {"on_each_member's_sign": {"agree": 1, "disagree": 0, "too_close_to_tell": 1}, "on_each_pair's_order": {"agree": 1, "disagree": 0}, "mean_difference": -0.065, "mean_absolute_difference_as_percent_of_the_mean_size": 11.7, "mean_absolute_difference_in_changes_between_members_as_percent_of_their_mean_size": 10.1}}}]}